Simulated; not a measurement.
{"film": "amorphous Ga–Zn oxide (Ga:Zn = 1:1)", "defect": "one added H", "method": "Plane-wave PAW DFT in VASP 6.6.1, with the potentials In_d, Ga_d_GW, Zn, O and H, at 450 eV, in a periodic amorphous cell of about 72 metal atoms, made self-consistent at the one k-point (¼, ¼, ¼). Each run begins with a rough one in PBEsol, which in a charged cell gives a BRMIX warning, as it starts from neutral atoms. Every run is a single point at a structure that r²SCAN relaxed in our DFT code, in a cell that a learned potential had quenched. A defect's structure is a minimum from a search about one site. It needn't be the lowest there, nor its charge the stable one. The cell has one defect for about 100 O, and a uniform background cancels any charge. Its O are matched to the perfect film's by the least movement, which also names any vacant site, and a distance from the defect is from the nearest of that site and its H. r²SCAN and LAK are meta-GGAs, and HSE06 is a screened hybrid. A quadrupole coupling, as NMR sees it, is C_Q = eQV_zz/h, where V_zz is the largest principal value in size of the electric field gradient at the nucleus, with the atoms at rest and no spin. η is that tensor's asymmetry, from 0 to 1, and near 1 the sign of C_Q means little. Q is 2.85783 for ²H, −25.58 for ¹⁷O, 772 for ¹¹⁵In, 107 for ⁷¹Ga and 122 for ⁶⁷Zn, in mb (Pyykkö, Mol. Phys. 116, 1328, 2018), the last good to 8%. The cores are frozen, so their polarisation is left out. The atoms described are any H, any hydroxyl's O, the nearest metal to any H on metal and, where electrons are trapped, the nearby metal or pair of metals whose spheres gain most s electrons in r²SCAN. Beside an H, those must also match the metals that hold the electrons in our DFT code. If that leaves no O or no metal, the most changed one is added, which is that within 4 Å whose 1s level the defect moves most, up or down. In, Ga and Zn count as bonded to O within 2.65, 2.35 and 2.5 Å, and to H within 2.45, 2.2 and 2.25, and H to O within 1.3.", "film's_making": "The film is modelled by 8 cubic, periodic and stoichiometric cells of 162 atoms, with no surface and no hydrogen of their own. A learned potential cooled each from a melt, at 10 K/ps from 1,900 to 700 K, at no pressure. r²SCAN relaxed the cells to zero pressure, though a cube keeps a shear stress of about 1 GPa, and aged them: it put a vacancy (neutral, and +2) or a proton at each O, or a hydride beside each metal atom, relaxed, undid that and relaxed again, and kept any form that was over 0.04 eV lower with no O–O or metal–metal bond. A wider search can still find lower ones. A sputtered or ALD film isn't made so, and its structure may differ.", "known_errors": "Against PySCF's r²SCAN with all electrons in 11 small molecules, the gradients at In, Ga and Zn were on average 10 to 12% too small with the usual potentials, and 2 to 4% with semicore ones, which free the next s and p shells. With either they were about 4% too small at O, and 3% too large at H. In four cells of amorphous InGaZnO₄, semicore potentials raised In's by 10%, Ga's by 9% and Zn's by 4%. No value here is corrected for that. In five defects' cells with the usual potentials, a cutoff of 600 eV or four k-points moved an element's in r²SCAN by under 1% on average. No larger cell was tried, and no second code has repeated a film.", "lab_check": "Against seven measured couplings of Zn, Ga and O in crystalline oxides and hydroxides, r²SCAN's median miss was 20%, which misses our bar of 15%, LAK's 20% and HSE06's 18%. r²SCAN's were 20 to 26% too small at three Ga, 43% at the one Zn, and up to 17% too large at three O. With semicore potentials, which we tried afterwards, its median miss was 18%. We found none at In or H, or in a film.", "series": "Quadrupole couplings: added H atoms in amorphous Ga–Zn oxide (Ga:Zn = 1:1)", "cell": {"name": "cell 3, site 78", "atoms_with_no_defect": "Ga36 Zn36 O90", "side_Å": 12.71, "film's_density_g/cm³": 5.17}, "charge": "−1", "hydrogen_is": "H on metal", "atoms_within_4_Å_of_the_defect_or_described_below,_by_their_numbers_in_this_cell,_xyz_in_Å": "H 162: 0.00 0.00 0.00; Zn 57: 1.40 -0.48 0.55; Zn 69: -0.60 1.68 -0.27; O 115: -2.47 0.76 0.09; O 86: 0.27 2.30 1.60; O 161: 2.81 0.15 -0.75; O 78: -1.26 0.91 -2.53; O 117: 1.27 -2.28 1.47; O 106: 0.82 2.66 -1.18; O 127: -1.48 -0.37 2.63; Ga 31: -2.75 -0.51 1.36; Ga 27: -0.63 1.28 2.87; Zn 56: -2.75 -0.16 -1.86; Ga 20: 2.48 1.95 -1.17; O 125: 2.94 -0.27 1.93; O 95: 1.12 -1.19 -3.12; Zn 41: -0.04 -1.57 3.16; O 72: -2.73 -2.25 0.76; O 97: 0.77 0.24 3.55; Zn 64: 2.81 -1.08 -2.30; Zn 46: 0.04 0.24 -3.79; Zn 40: 0.19 -3.77 0.94; O 99: -2.19 3.10 -1.02", "about_this_form": ["This form came from a search for H on metal, which usually isn't the lowest at this charge: in r²SCAN a hydroxyl beside a metal–metal bond is often lower."], "nuclei": [{"nucleus": "²H of atom 162", "is": "an H on metal", "neighbours_(and_how_many_O_each_metal_has)": "Zn at 1.58 Å (3 O), Zn at 1.80 Å (5 O); nearest O at 2.59 and 2.81 Å", "C_Q_MHz": {"r²SCAN": 0.073, "LAK": 0.075, "HSE06": 0.074}, "η": {"r²SCAN": 0.26, "LAK": 0.25, "HSE06": 0.27}}, {"nucleus": "¹⁷O of atom 97", "is": "the most changed O within 4 Å", "neighbours_(and_how_many_O_each_metal_has)": "Ga at 1.86 Å (5 O), Ga at 1.88 Å (4 O), Zn at 2.03 Å (5 O)", "from_the_defect_Å": 3.64, "in_the_perfect_film": "Ga at 1.89 Å (5 O), Ga at 1.97 Å (5 O), Zn at 2.05 Å (4 O), Zn at 2.07 Å (5 O)", "moved_from_there_Å": 0.59, "in_the_perfect_film_in_r²SCAN": {"C_Q_MHz": 2.08, "η": 0.56}, "C_Q_MHz": {"r²SCAN": 4.91, "LAK": 4.68, "HSE06": 5.04}, "η": {"r²SCAN": 0.52, "LAK": 0.53, "HSE06": 0.54}}, {"nucleus": "⁶⁷Zn of atom 57", "is": "the nearest metal to an H on metal", "neighbours": "O at 2.02, 2.02 and 2.08 Å; H at 1.58 Å; nearest metal Ga at 2.84 Å", "from_the_defect_Å": 1.58, "in_the_perfect_film": "O at 1.90, 2.03, 2.05 and 2.06 Å; nearest metal Ga at 2.78 Å", "moved_from_there_Å": 0.57, "in_the_perfect_film_in_r²SCAN": {"C_Q_MHz": -25.8, "η": 0.35}, "C_Q_MHz": {"r²SCAN": 35.1, "LAK": 35.7, "HSE06": 35.7}, "η": {"r²SCAN": 0.51, "LAK": 0.51, "HSE06": 0.54}}], "other_atoms_within_4_Å": {"columns": "the atom (and its neighbours), its distance from the defect in Å, C_Q in MHz in the perfect film in r²SCAN, the same here in r²SCAN, LAK and HSE06, and η here in r²SCAN", "rows": ["Zn 69 (5 O and 1 H, was 4 O) 1.80 28.4 -18.5 -18.9 -19.0 0.63", "O 115 (Ga2Zn2, was GaZn2) 2.59 4.45 -2.84 -2.70 -2.98 0.37", "O 86 (Ga2Zn) 2.81 5.49 5.90 5.52 6.10 0.73", "O 161 (GaZn3, was GaZn2) 2.91 4.37 -1.70 -1.63 -1.78 0.40", "O 78 (GaZn3, was GaZn2) 2.97 4.17 3.41 3.16 3.53 0.46", "O 117 (GaZn3) 2.99 3.54 2.40 2.24 2.47 0.86", "O 106 (GaZn2) 3.03 5.25 5.39 5.00 5.59 0.31", "O 127 (Ga2Zn) 3.04 4.01 4.11 3.71 4.29 0.46", "Ga 31 (4 O) 3.11 15.2 13.7 13.7 14.3 0.26", "Ga 27 (4 O, was 5 O) 3.20 31.0 35.1 35.3 35.9 0.16", "Zn 56 (4 O) 3.32 -21.0 32.1 32.6 32.6 0.64", "Ga 20 (4 O) 3.36 13.9 16.2 16.2 16.9 0.86", "O 125 (Ga2Zn2) 3.53 3.16 1.73 1.57 1.83 0.47", "O 95 (GaZn2) 3.53 5.25 4.93 4.48 5.13 0.62", "Zn 41 (5 O) 3.53 -14.6 17.2 17.7 17.5 0.75", "O 72 (Ga2Zn) 3.62 5.03 5.14 4.75 5.35 0.33", "Zn 64 (4 O) 3.78 -10.4 -9.9 -9.8 -10.2 0.73", "Zn 46 (4 O) 3.80 24.9 22.0 22.4 22.2 0.27", "Zn 40 (4 O) 3.89 -28.7 -28.5 -28.7 -29.9 0.92", "O 99 (Ga2Zn2) 3.93 2.93 3.31 3.18 3.40 0.27"]}, "run_times": ["r²SCAN ground state, with core levels and field gradients, in VASP, 2 runs (162 to 163 atoms): 385 to 523 s each on 16 vCPUs (AMD EPYC, Intel Xeon).", "LAK ground state, with core levels and field gradients, in VASP (163 atoms): 446 s on 16 vCPUs (Intel Xeon).", "HSE06 ground state, with core levels and field gradients, in VASP (163 atoms): 3,069 s on 16 vCPUs (Intel Xeon)."]}